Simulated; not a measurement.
{"formula": "NbVIr6", "space_group": "P-6m2", "property": "relaxed structure and formation energy", "method": {"name": "r²SCAN", "program": "dft", "known_error": "On alloys and other crystals with few anions or none in our tests, it missed measured formation enthalpies by 0.05 eV per atom and volumes by 1.5% on average. Its competing phases and elements may have used any of our builds. Put on one zero, their energies agreed within 0.13 meV per atom in nine of ten, but about one magnetic run in fifty ended in another state."}, "notes": ["A learned potential took the relaxation's first steps, and DFT finished it. No distortion of lower symmetry was looked for, except any that an order of spins or orbitals brings, so the crystal may be unstable against one.", "The values with spin–orbit coupling rest on a further run, with no atom moved. All the others leave it out.", "The hull is built from a list of measured and predicted phases of these elements, in the same method. Most of those were relaxed by a learned potential and then loosely by DFT, which in a few left the potential's cell as it was.", "In our tests the cohesive energies of 22 transition metals missed by 0.4 eV per atom on average, and a compound carries its elements' errors in proportion.", "The states at the Fermi level are averaged over about 0.1 eV.", "A label such as Ir1 counts that element's sites, in the structure's order.", "The formation energy is relative to bcc Nb, bcc V and fcc Ir.", "Our list of phases has no other structure of this formula, so none was compared."], "structure": {"cell": {"a": 5.49, "c": 4.391}, "sites": [["Nb", "1a", 0, 0, 0], ["V", "1d", "1/3", "2/3", 0.5], ["Ir", "3j", 0.4988, 0.5012, 0], ["Ir", "3k", 0.8303, 0.1697, 0.5]], "relaxed_in": "r²SCAN", "before_relaxation": {"source": "a calculated one from the Open Quantum Materials Database", "space_group": "P-6m2", "cell": {"a": 5.503, "c": 4.402}, "sites": [["Nb", "1a", 0, 0, 0], ["V", "1d", "1/3", "2/3", 0.5], ["Ir", "3j", 0.4986, 0.5014, 0], ["Ir", "3k", 0.8303, 0.1697, 0.5]]}}, "values": {"formation_energy_eV_per_atom": -0.597, "energy_above_hull_meV_per_atom": 24, "cohesive_energy_eV_per_atom": 7.33, "band_gap_eV": 0.0, "states_at_fermi_level_per_eV_per_atom": 0.36, "unenhanced_sommerfeld_coefficient_mJ_per_K2_per_mol_of_atoms": 0.85, "density_g_per_cm3": 18.79, "volume_Å3_per_atom": 14.33, "magnetic_order": "none", "formation_energy_with_spin_orbit_eV_per_atom": -0.591, "band_gap_with_spin_orbit_eV": 0.0, "states_at_fermi_level_with_spin_orbit_per_eV_per_atom": 0.37, "dimensions_of_bonding": 3, "is_polar": false, "nearest_neighbours_Å": {"Ir–Ir": 2.69, "V–Ir": 2.7, "Nb–Ir": 2.72}, "neighbours": {"Nb": "12 Ir (6 at 2.72 and 6 at 2.75 Å) [anticuboctahedron]", "V": "12 Ir (6 at 2.70 and 6 at 2.75 Å) [anticuboctahedron]", "Ir1": "2 V at 2.70 Å, 8 Ir (4 at 2.70, 2 at 2.72 and 2 at 2.77 Å) and 2 Nb at 2.75 Å [anticuboctahedron]", "Ir2": "8 Ir (2 at 2.69, 4 at 2.70 and 2 at 2.80 Å), 2 Nb at 2.72 Å and 2 V at 2.75 Å [anticuboctahedron]"}, "shortest_distances_of_other_pairs_Å": {"Nb–V": 3.86}, "lowest_mixture_of_other_formulas": [{"formula": "VIr3", "space_group": "P6_3/mmc", "share_of_atoms": 0.5, "formation_energy_eV_per_atom": -0.554, "structure_is_from": "the Materials Project"}, {"formula": "NbIr3", "space_group": "P6_3/mmc", "share_of_atoms": 0.5, "formation_energy_eV_per_atom": -0.687, "structure_is_by_analogy": true}], "energy_above_that_mixture_meV_per_atom": 24}, "notes_on_the_results": {"notes": ["The VIr₃ in the mixture lies 19 meV per atom below a measured form, which is in space group Pm-3m (COD 1538096).", "The NbIr₃ in the mixture lies 9 meV per atom below a measured form, which is in space group Pm-3m (COD 1538111).", "No lower state came from starting with parallel or opposed spins."]}, "run_times": {"relaxation_and_ground_state": ["The learned potential PET-OMat, first guess at the structure, which DFT may not use (8 atoms): 10 s on 4 vCPUs (AMD EPYC).", "r²SCAN single point, 8 runs: from 10 s (8 atoms, 384 k-points, light settings) to 35 s (16 atoms, 196 k-points, spin-polarised, light settings) on 4 vCPUs (AMD EPYC), summing to 2.4 min.", "r²SCAN single point, 2 runs (16 atoms, 192 k-points, spin-polarised, light settings): 21 to 22 s each on 16 vCPUs (AMD EPYC).", "r²SCAN relaxation (8 atoms, 441 k-points, 4 steps): 18 s on 4 vCPUs (AMD EPYC).", "r²SCAN single point with band energies (8 atoms, 441 k-points, bands at 166 k-points): 24 s on 4 vCPUs (AMD EPYC).", "r²SCAN single point with density of states (8 atoms, 189 k-points, 1,512-point k-mesh for the density of states): 15 s on 4 vCPUs (AMD EPYC).", "r²SCAN+SOC single point with density of states (8 atoms, 189 k-points, 1,512-point k-mesh for the density of states): 22 s on 16 vCPUs (AMD EPYC).", "Together these used 31 vCPU-minutes."]}}